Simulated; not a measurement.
{"formula": "ThC2", "space_group": "C2/c", "property": "relaxed structure and ground state", "method": {"name": "PBE", "program": "VASP 6.6.1", "in_general": "The crystal is relaxed with density functional theory in VASP, a plane-wave PAW code, using PBE, a GGA functional, with spin. DFT starts from a learned potential's guess (PET-MAD or PET-OMat) where that lies near the starting structure, and from the starting structure too where the guess goes far. A few collinear magnetic orders are tried wherever a moment survives, and the relaxation keeps the starting symmetry unless such an order lowers it. All this is at 0 K, for perfectly ordered crystals, without zero-point energy, spin–orbit coupling, a Hubbard U or long-range dispersion forces. VASP gives the energies, forces and stresses, and our own optimiser moves the atoms and the cell, with the stress corrected for the finite cutoff."}, "notes": ["Thorium has no stable isotope, so this crystal is radioactive."], "values": {"volume_Å3_per_atom": 15.64, "density_g_per_cm3": 9.06, "formation_energy_eV_per_atom": -0.254, "band_gap_eV": 0.0, "magnetic_order": "none"}, "structure": {"cell": {"a": 6.736, "b": 4.264, "c": 6.722, "beta": 103.58}, "sites": [["Th", "4e", 0, 0.2089, 0.25], ["C", "8f", 0.1989, 0.3683, 0.9472]], "relaxed_in": "PBE", "starting_structure": "a calculated one from the Materials Project", "before_relaxation": {"space_group": "C2/c", "cell": {"a": 6.728, "b": 4.269, "c": 6.728, "beta": 103.74}, "sites": [["Th", "4e", 0, 0.2111, 0.25], ["C", "8f", 0.1994, 0.3677, 0.9469]]}}, "notes_on_the_results": {"notes": ["Relaxed ThC₂: space group C2/c, 6 atoms in the primitive cell, 15.64 Å³ per atom, 9.06 g/cm³", "Neighbours: Th has 10 C at 2.44 to 2.96 Å and 6 Th (2 at 3.80 and 4 at 3.99 Å). C has 1 C at 1.33 Å and 5 Th at 2.44 to 2.96 Å.", "Formation energy: −0.254 eV per atom, from fcc Th (space group Fm-3m) and graphite (space group P6_3/mmc).", "Magnetism: no moments. No lower state came from starting with parallel spins.", "Band gap (PBE): none, so it is a metal. The density of states at the Fermi level, averaged over about 0.1 eV, is 0.38 per eV per atom."]}, "run_times": {"this_calculation": ["VASP, PBE single point, 4 runs (6 atoms): from 16 s (256 k-points, light settings) to 41 s (256 k-points, spin-polarised, light settings) on 16 vCPUs (AMD EPYC), summing to 1.9 min.", "The learned potential PET-OMat, finite-difference Hessian to precondition DFT's relaxation, 2 runs (6 atoms): 9 to 12 s each on 4 vCPUs (Intel Xeon).", "VASP, PBE relaxation, 2 runs (6 atoms): 62 s (500 k-points, 2 steps) and 65 s (240 k-points, 4 steps) on 16 vCPUs.", "VASP, PBE single point with band energies (6 atoms, 500 k-points, bands at 356 k-points): 65 s on 16 vCPUs (Intel Xeon).", "Together these used 84 vCPU-minutes."]}}